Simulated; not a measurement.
{"formula": "C12H10MnN4O10", "space_group": "C2/c", "property": "magnetic ground state among collinear orders", "method": {"name": "r²SCAN+rVV10", "program": "dft", "known_error": "On insulators without a U in our tests, it told rightly whether a magnet has a net moment or is an antiferromagnet in 124 of 135, missed measured ordered moments by 0.4 μB on average, and gave an order to 9 of 22 that really have none. Its competing phases and elements may have used any of our builds. Put on one zero, their energies agreed within 0.13 meV per atom in nine of ten, but about one magnetic run in fifty ended in another state."}, "notes": ["The moments are spins alone, and a site's is that within a sphere whose radius is about 0.4 of its atom's shortest bond.", "Without a U, the gap in r²SCAN+rVV10 of a compound with moments on an open d shell can be several times too narrow."], "caution": "Some of these results are doubtful; see the notes after them.", "structure": {"cell": {"a": 14.279, "b": 8.247, "c": 12.837, "beta": 114.11}, "sites": [["Mn", "4e", 0, 0.0112, 0.25], ["C", "8f", 0.0085, 0.1873, 0.9542], ["C", "8f", 0.0174, 0.2754, 0.4687], ["C", "8f", 0.0568, 0.3183, 0.1514], ["C", "8f", 0.1161, 0.1336, 0.9784], ["C", "8f", 0.1599, 0.1885, 0.6743], ["C", "8f", 0.185, 0.2819, 0.5989], ["O", "8f", 0.0851, 0.2071, 0.2245], ["O", "8f", 0.0789, 0.4654, 0.1697], ["O", "8f", 0.1278, 0.0401, 0.9071], ["O", "8f", 0.1427, 0.4405, 0.872], ["O", "8f", 0.186, 0.1846, 0.0687], ["N", "8f", 0.0631, 0.1453, 0.6478], ["N", "8f", 0.1139, 0.3253, 0.4977], ["H", "8f", 0.1196, 0.516, 0.289], ["H", "8f", 0.1365, 0.4676, 0.4222], ["H", "8f", 0.2174, 0.1519, 0.7568], ["H", "8f", 0.2174, 0.3905, 0.9029], ["H", "8f", 0.2628, 0.3237, 0.6215]], "relaxed_in": "r²SCAN+rVV10", "starting_structure": "a measured one from the Crystallography Open Database"}, "values": {"magnetic_order": "antiferromagnetic", "kind_of_order_is_decided_in_this_method": false, "net_moment_μB_per_formula_unit": 0.0, "site_moments_μB": {"Mn": [4.15, -4.15]}, "list_of_orders": [{"order": "the ground state's order (spins opposed in all of the Mn–Mn pairs at 6.42 Å and none at 8.24 Å)", "energy_meV_per_magnetic_atom": -0.5}, {"order": "spins opposed in all of the Mn–Mn pairs at 6.42 Å and all at 8.24 Å", "energy_meV_per_magnetic_atom": -0.5}, {"order": "spins opposed in all of the Mn–Mn pairs at 6.42 Å and half at 8.24 Å", "energy_meV_per_magnetic_atom": -0.4}, {"order": "spins opposed in half of the Mn–Mn pairs at 6.42 Å and all at 8.24 Å", "energy_meV_per_magnetic_atom": -0.2}, {"order": "parallel spins", "energy_meV_per_magnetic_atom": 0}]}, "ground_state": {"method": "r²SCAN+rVV10", "program": "dft", "energy_above_hull_meV_per_atom": 192}, "notes_on_the_results": {"notes": ["By their coarse meshes of k-points, the list's energies can be several meV off.", "The lowest orders that were compared lie within 1 meV per magnetic atom of each other, so in this method the crystal would order only below about 10 K, if at all, unless other pairs of spins couple more strongly.", "Its volume ends 5% smaller than in the measured structure from which it began. The calculation leaves out thermal and zero-point expansion.", "The magnetic order is undecided, since the lowest states are too close to rank with confidence. One of them has a net moment of 5.0 μB per formula unit, and the values are for another. Spins are opposed in all of the Mn–Mn pairs at 6.42 Å and in none at 8.25 Å. The spins form alternating (001) layers, 5.9 Å apart. With its spins parallel, the net moment is 5.00 μB per formula unit, which counts the spin outside the spheres too.", "This is the lowest state found from nine collinear starts. The list's distances and energies, per Mn, are from rougher runs with fewer k-points, on the structure relaxed from parallel spins. With the full k-points, and relaxed only where that promised a gain, this state lies 0.5 meV per Mn below parallel spins. Relaxing this order promised next to no gain, so its structure is the one to which the parallel start relaxed. The gap depends on the order: in r²SCAN+rVV10 and on the same k-points, another state, with a net moment of 5.0 μB per formula unit, has a gap that is 0.09 eV narrower. The list leaves out further states, from −0.2 up."]}}